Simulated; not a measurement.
{"formula": "IrPd2Pt", "space_group": "P4mm", "property": "Mössbauer parameters", "of": {"nucleus": "193Ir"}, "method": {"name": "r²SCAN", "program": "dft", "known_error": "These runs use the DFT code's usual PAW data, as the ground state did."}, "notes": ["The hyperfine field rests on the calculated magnetic order, leaves out its orbital and dipolar parts, which can be as large, and isn't given as a value. It has hardly been tested at this nucleus, and may be several times off.", "Spin–orbit coupling is left out, which can move the gradients at and beside Ir and Pt. In our tests it moved some heavy elements' by next to nothing, and Bi's in Bi₂Se₃ by over half.", "The gradients are those of the magnetic state, whose order, uneven filling of the orbitals or slight distortion can give a site a gradient or an asymmetry that the structure's symmetry forbids.", "The remaining notes are on the crystal's structure and ground state.", "The magnetic orders were compared without spin–orbit coupling, which is strong on Ir, and can change which is lowest."], "caution": "The crystal's structure or ground state is in some doubt; see the notes after the results.", "values": {"sites": {"Ir": {"isomer_shift_mm_per_s": -0.18, "quadrupole_splitting_mm_per_s": 0.12, "Vzz_1e21_V_per_m2": 0.77, "asymmetry": 0, "Vzz_axis": "along c", "contact_hyperfine_field_T": null}}}, "structure": {"cell": {"a": 2.764, "c": 7.763}, "sites": [["Ir", "1a", 0, 0, 0], ["Pd", "1a", 0, 0, 0.5004], ["Pd", "1b", 0.5, 0.5, 0.7567], ["Pt", "1b", 0.5, 0.5, 0.2428]], "relaxed_in": "r²SCAN", "starting_structure": "a calculated one from the Alexandria database"}, "ground_state": {"method": "r²SCAN", "program": "dft", "energy_above_hull_meV_per_atom": 88, "magnetic_order": "ferromagnetic", "kind_of_order_is_decided_in_this_method": false}, "notes_on_the_results": {"notes": ["The parameters are for atoms at rest. Velocities are for the γ ray of 73 keV. The splitting has the sign of eQVzz, for the ground level's tabulated quadrupole moment Q of +751 mb (Stone, IAEA, INDC(NDS)-0833, 2021).", "At Ir, a coarser mesh of k-points changes the quadrupole splitting by 0.02 mm/s.", "At Ir the calculation gives a contact hyperfine field of −16.6 T, counted as positive along the crystal's net spin moment.", "By Löwdin's projections in the DFT code, Ir's d orbitals hold 7.86 electrons, and dxy + dx²−y² − (dxz + dyz)/2 − dz² is −0.01, with z along the axis of Vzz. These counts move charge from anions to cations, so they compare only between sites with like neighbours, and to about 0.03 electron. A positive imbalance makes Vzz more positive, but uneven p orbitals, which aren't counted, often outweigh it.", "The isomer shift is against Ir metal, from the density at the nucleus by a straight line that is fitted to the measured shifts of 7 sites. So few sites make the known error itself unsure, and five of them are complex ions, which we calculated in salts of our own choice.", "The remaining notes are on the crystal's structure and ground state.", "The magnetic order is undecided, since the lowest states are too close to rank with confidence. DFT often gives a metal weak moments that the real one lacks, so this one's may not be real.", "Spin–orbit coupling takes the ground state's largest spin moment from 0.43 to 0.09 μB."]}, "run_times": {"this_property": ["r²SCAN single point with electric field gradients (4 atoms, 16,000 k-points, spin-polarised): 1.8 min on 16 vCPUs (Intel Xeon).", "r²SCAN single point with electric field gradients on a coarser k-mesh as a check (4 atoms, 6,776 k-points, spin-polarised): 1.8 min on 4 vCPUs (Intel Xeon).", "r²SCAN single point (4 atoms, 3,468 k-points, spin-polarised): 3.1 min on 4 vCPUs (AMD EPYC).", "Together these used 49 vCPU-minutes."]}}